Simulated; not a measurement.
{"formula": "HfTaMoO6", "space_group": "P-31c", "property": "band gap", "method": {"name": "HSE06, without phonons or spin–orbit coupling", "program": "dft", "known_error": "In our one test on a magnet of a 4d or 5d metal HSE06's gap was about 2 eV wider than the measured one, and in 44 magnetic insulators of 3d metals it missed by 0.7 eV on average."}, "notes": ["HSE06's band edges were sought on its k-mesh, at points where the ground state's bands lie at or near their edges, and where its own levels pointed to a narrower gap. So a place that symmetry doesn't fix is usually taken from those bands, and is only rough.", "Excitations within a partly filled d shell can absorb light far below this gap.", "Spin–orbit coupling, which is left out, may change this gap.", "An atomic sphere holds only a third to three quarters of a 4d or 5d ion's spin.", "Coordinates of k are in the reciprocal axes of the conventional cell.", "The remaining notes are on the crystal's structure and ground state.", "The gap in r²SCAN+U may be too narrow, but a U on Mo or W can also open a gap in a crystal that is really a metal.", "r²SCAN+U can choose the wrong magnetic order, or give one to a crystal that really has none."], "caution": "Some of these results are doubtful; see the notes after them.", "structure": {"cell": {"a": 5.299, "c": 8.934}, "sites": [["Hf", "2c", "1/3", "2/3", 0.25], ["Ta", "2d", "2/3", "1/3", 0.25], ["Mo", "2b", 0, 0, 0], ["O", "12i", 0.0133, 0.3512, 0.6315]], "relaxed_in": "r²SCAN+U (U = 2.7 eV on Mo)", "starting_structure": "a calculated one from the Alexandria database"}, "values": {"band_gap_eV": 3.03, "gap_type": "indirect", "valence_top_at": "near k = (0.62, −0.29, 0.2)", "conduction_bottom_at": "near k = (0.27, −0.14, 0.3)", "least_direct_gap_eV": 3.09, "least_direct_gap_at": "near k = (0.35, −0.15, 0.36)", "band_gap_with_spin_orbit_eV": null, "sizes_of_the_largest_moments_within_atomic_spheres_μB": {"Mo": 1.83}}, "ground_state": {"method": "r²SCAN+U", "program": "dft", "energy_above_hull_meV_per_atom": 101, "band_gap_eV": 2.95, "band_gap_with_spin_orbit_eV": 2.9, "magnetic_order": "antiferromagnetic"}, "notes_on_the_results": {"notes": ["HSE06 can hold up moments and open a false gap in a compound of a 4d or 5d metal that is really a metal, as many ruthenates and molybdates are.", "HSE06 with spin–orbit coupling isn't set up here for magnets. The change that the coupling makes in r²SCAN+U would leave a gap of 2.97 eV, but what it does to this partly filled shell there needn't hold in HSE06."]}, "run_times": {"this_property": ["HSE06 single point with band energies (18 atoms, 48 k-points, bands at 3 k-points, spin-polarised): 2.6 min on 16 vCPUs (Intel Xeon).", "PBEsol+U single point (18 atoms, 18 k-points, spin-polarised): 17 s on 4 vCPUs (Intel Xeon).", "HSE06 single point (18 atoms, 48 k-points, spin-polarised): 70 s on 16 vCPUs (AMD EPYC).", "Together these used 61 vCPU-minutes."]}}